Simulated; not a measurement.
{"material": "amorphous Sc₀.₆Zr₀.₄O₁.₇ on 4H-SiC", "family": "amorphous insulators on GaN and silicon carbide", "design": {"channel": "4H-SiC", "host": "Sc", "guest": "Zr", "share": 0.4, "nitrogen": 0}, "what": "one periodic stack of partly crystallised Sc₀.₆Zr₀.₄O₁.₇ and 4H-SiC(0001), with two interfaces", "formula": "Sc22Zr15C120H24O75Si120", "method": "Quenched from the melt with the learned potential PET-MAD, and partly relaxed in r²SCAN with the channel's inner planes held. The barriers use this stack's line-up, HSE06 edges for the channel, and dielectric-dependent PBE0 edges for the vibrating glass. The channel is two mirrored halves, whose backs are capped with hydrogen and face each other across a gap.", "check_against_measurements": {"summary": "Barriers for holes were compared with 18 photoemission values from three groups, mostly of simple oxides on GaN. A change of insulator within one group's values was 0.63 eV off, against 1.03 eV for predicting no change, but among the metal oxides alone it was hardly better than predicting no change. Barriers for electrons failed the same check (1.6 eV off, no better than no change), and oxynitrides, the interface's own dipole and the other properties are unchecked.", "properties": {"barrier for holes": {"bar": "missed, with an error in a change of 0.63 eV, where 0.5 was allowed and predicting no change gives 1.03", "least_change_taken_as_resolved": "0.65 eV"}}, "failed": {"barrier for electrons": "an error in a change of 1.63 eV, against a bar of 0.50 and 1.60 for predicting no change"}}, "known_limit": "Against 12 measured cases on GaN and SiC, ten of this method's conduction edges were within about 0.8 eV, as often high as low. MgO's was about 3 eV too low, and that of an oxide of Al and Ti 1.5 eV too high. So a change in the barrier for electrons between insulators was no better than predicting none.", "caveats": ["By our own rule, a cell is partly crystallised if its cations' strongest Bragg peak is over half a perfect crystal's. Glassy ones have 0.15 to 0.4 of it, and some lie between.", "The hybrid's gaps of these glasses can miss those of real films by about 2 eV either way. Silica's is 9.9 eV against a measured 8.9 (Afanas'ev and Stesmans, 2000), and MgO's barriers on GaN are 2.3 eV for holes and 0.1 for electrons, against a measured 1.2 and 2.8 (Supardan and colleagues, 2019)."], "quench_ps": 14.1, "partly_crystallised": true, "strongest_bragg_peak_of_the_cations": 0.592, "barriers_ev": {"electrons": 0.144, "holes": 2.355}, "r2scan_gap_at_one_k_point_ev": 2.447, "largest_force_left_ev_angstrom": 0.107, "structure_from_learned_potential": {"lattice_angstrom": [[9.228, 5.328, 0.0], [-9.228, 5.328, 0.0], [0.0, 0.0, 43.928]], "sites_fractional": [["Si", 0.9996, 0.5032, 0.623], ["Si", 0.167, 0.8401, 0.623], ["Si", 0.9985, 0.0042, 0.6242], ["Si", 0.1657, 0.3362, 0.6237], ["Si", 0.3346, 0.6706, 0.624], ["Si", 0.3339, 0.1712, 0.6244], ["Si", 0.499, 0.5038, 0.623], ["Si", 0.6662, 0.838, 0.625], ["Si", 0.4981, 0.0034, 0.6248], ["Si", 0.6655, 0.3385, 0.6244], ["Si", 0.8327, 0.6702, 0.6244], ["Si", 0.834, 0.171, 0.6245], ["C", 0.1682, 0.6719, 0.6097], ["C", 0.3337, 0.0043, 0.6094], ["C", 0.1656, 0.1692, 0.61], ["C", 0.3318, 0.503, 0.6097], ["C", 0.4997, 0.837, 0.6099], ["C", 0.499, 0.3369, 0.6093], ["C", 0.6668, 0.6708, 0.61], ["C", 0.8328, 0.0033, 0.6099], ["C", 0.6661, 0.1699, 0.6109], ["C", 0.8332, 0.5041, 0.6096], ["C", 0.9988, 0.8372, 0.6101], ["C", 0.9999, 0.3363, 0.6094], ["Si", 0.1673, 0.6678, 0.5666], ["Si", 0.3337, 0.0007, 0.5666], ["Si", 0.1663, 0.1669, 0.5668], ["Si", 0.3329, 0.5004, 0.5665], ["Si", 0.5, 0.834, 0.5669], ["Si", 0.4997, 0.3337, 0.5666], ["Si", 0.6668, 0.6674, 0.5668], ["Si", 0.8331, 0.0004, 0.5669], ["Si", 0.6664, 0.167, 0.5672], ["Si", 0.833, 0.5007, 0.5667], ["Si", 0.9995, 0.8339, 0.5667], ["Si", 0.9998, 0.3335, 0.5665], ["C", 0.1667, 0.5, 0.5523], ["C", 0.3333, 0.8333, 0.5523], ["C", 0.1667, 1.0, 0.5523], ["C", 0.3333, 0.3333, 0.5523], ["C", 0.5, 0.6667, 0.5523], ["C", 0.5, 0.1667, 0.5523], ["C", 0.6667, 0.5, 0.5523], ["C", 0.8333, 0.8333, 0.5523], ["C", 0.6667, 1.0, 0.5523], ["C", 0.8333, 0.3333, 0.5523], ["C", 0.0, 0.6667, 0.5523], ["C", 0.0, 0.1667, 0.5523], ["Si", 0.1667, 0.5, 0.5092], ["Si", 0.3333, 0.8333, 0.5092], ["Si", 0.1667, 1.0, 0.5092], ["Si", 0.3333, 0.3333, 0.5092], ["Si", 0.5, 0.6667, 0.5092], ["Si", 0.5, 0.1667, 0.5092], ["Si", 0.6667, 0.5, 0.5092], ["Si", 0.8333, 0.8333, 0.5092], ["Si", 0.6667, 1.0, 0.5092], ["Si", 0.8333, 0.3333, 0.5092], ["Si", 0.0, 0.6667, 0.5092], ["Si", 0.0, 0.1667, 0.5092], ["C", 0.1667, 0.6667, 0.4948], ["C", 0.3333, 0.0, 0.4948], ["C", 0.1667, 0.1667, 0.4948], ["C", 0.3333, 0.5, 0.4948], ["C", 0.5, 0.8333, 0.4948], ["C", 0.5, 0.3333, 0.4948], ["C", 0.6667, 0.6667, 0.4948], ["C", 0.8333, 0.0, 0.4948], ["C", 0.6667, 0.1667, 0.4948], ["C", 0.8333, 0.5, 0.4948], ["C", 0.0, 0.8333, 0.4948], ["C", 0.0, 0.3333, 0.4948], ["Si", 0.1667, 0.6667, 0.4519], ["Si", 0.3333, 0.0, 0.4519], ["Si", 0.1667, 0.1667, 0.4519], ["Si", 0.3333, 0.5, 0.4519], ["Si", 0.5, 0.8333, 0.4519], ["Si", 0.5, 0.3333, 0.4519], ["Si", 0.6667, 0.6667, 0.4519], ["Si", 0.8333, 0.0, 0.4519], ["Si", 0.6667, 0.1667, 0.4519], ["Si", 0.8333, 0.5, 0.4519], ["Si", 0.0, 0.8333, 0.4519], ["Si", 0.0, 0.3333, 0.4519], ["C", 1.0, 0.5, 0.4377], ["C", 0.1667, 0.8333, 0.4377], ["C", 0.0, 0.0, 0.4377], ["C", 0.1667, 0.3333, 0.4377], ["C", 0.3333, 0.6667, 0.4377], ["C", 0.3333, 0.1667, 0.4377], ["C", 0.5, 0.5, 0.4377], ["C", 0.6667, 0.8333, 0.4377], ["C", 0.5, 1.0, 0.4377], ["C", 0.6667, 0.3333, 0.4377], ["C", 0.8333, 0.6667, 0.4377], ["C", 0.8333, 0.1667, 0.4377], ["Si", 1.0, 0.5, 0.3946], ["Si", 0.1667, 0.8333, 0.3946], ["Si", 0.0, 0.0, 0.3946], ["Si", 0.1667, 0.3333, 0.3946], ["Si", 0.3333, 0.6667, 0.3946], ["Si", 0.3333, 0.1667, 0.3946], ["Si", 0.5, 0.5, 0.3946], ["Si", 0.6667, 0.8333, 0.3946], ["Si", 0.5, 1.0, 0.3946], ["Si", 0.6667, 0.3333, 0.3946], ["Si", 0.8333, 0.6667, 0.3946], ["Si", 0.8333, 0.1667, 0.3946], ["C", 0.1667, 0.6667, 0.3802], ["C", 0.3333, 0.0, 0.3802], ["C", 0.1667, 0.1667, 0.3802], ["C", 0.3333, 0.5, 0.3802], ["C", 0.5, 0.8333, 0.3802], ["C", 0.5, 0.3333, 0.3802], ["C", 0.6667, 0.6667, 0.3802], ["C", 0.8333, 0.0, 0.3802], ["C", 0.6667, 0.1667, 0.3802], ["C", 0.8333, 0.5, 0.3802], ["C", 0.0, 0.8333, 0.3802], ["C", 0.0, 0.3333, 0.3802], ["H", 0.1667, 0.6667, 0.3559], ["H", 0.3333, 0.0, 0.3559], ["H", 0.1667, 0.1667, 0.3559], ["H", 0.3333, 0.5, 0.3559], ["H", 0.5, 0.8333, 0.3559], ["H", 0.5, 0.3333, 0.3559], ["H", 0.6667, 0.6667, 0.3559], ["H", 0.8333, 0.0, 0.3559], ["H", 0.6667, 0.1667, 0.3559], ["H", 0.8333, 0.5, 0.3559], ["H", 0.0, 0.8333, 0.3559], ["H", 0.0, 0.3333, 0.3559], ["Si", 0.999, 0.4964, 0.9986], ["Si", 0.1655, 0.8299, 0.9996], ["Si", 0.0001, 0.9963, 0.9996], ["Si", 0.1665, 0.3302, 0.9999], ["Si", 0.3318, 0.6617, 0.9991], ["Si", 0.3322, 0.1633, 0.9999], ["Si", 0.4995, 0.4969, 0.9997], ["Si", 0.6668, 0.8279, 0.9997], ["Si", 0.4985, 0.9956, 0.9997], ["Si", 0.6656, 0.3281, 0.9982], ["Si", 0.8328, 0.6613, 0.9999], ["Si", 0.834, 0.1637, 0.9995], ["C", 0.1662, 0.6632, 0.0135], ["C", 0.3331, 0.9969, 0.0141], ["C", 0.1657, 0.1631, 0.014], ["C", 0.3325, 0.4972, 0.0139], ["C", 0.4994, 0.8293, 0.0134], ["C", 0.5003, 0.3303, 0.0134], ["C", 0.6663, 0.6633, 0.0143], ["C", 0.8329, 0.9967, 0.0136], ["C", 0.6661, 0.1626, 0.0135], ["C", 0.8315, 0.4943, 0.0136], ["C", 0.9997, 0.8306, 0.014], ["C", 0.9993, 0.3302, 0.0138], ["Si", 0.1665, 0.6659, 0.0568], ["Si", 0.3333, 0.9995, 0.0571], ["Si", 0.1664, 0.166, 0.0572], ["Si", 0.333, 0.4997, 0.0571], ["Si", 0.4998, 0.8326, 0.057], ["Si", 0.5005, 0.333, 0.0568], ["Si", 0.6666, 0.6662, 0.0572], ["Si", 0.8333, 0.9995, 0.0571], ["Si", 0.6666, 0.1663, 0.0569], ["Si", 0.8327, 0.4987, 0.0568], ["Si", 0.0, 0.833, 0.0571], ["Si", 0.9997, 0.3329, 0.057], ["C", 0.1667, 0.5, 0.0715], ["C", 0.3333, 0.8333, 0.0715], ["C", 0.1667, 1.0, 0.0715], ["C", 0.3333, 0.3333, 0.0715], ["C", 0.5, 0.6667, 0.0715], ["C", 0.5, 0.1667, 0.0715], ["C", 0.6667, 0.5, 0.0715], ["C", 0.8333, 0.8333, 0.0715], ["C", 0.6667, 1.0, 0.0715], ["C", 0.8333, 0.3333, 0.0715], ["C", 0.0, 0.6667, 0.0715], ["C", 0.0, 0.1667, 0.0715], ["Si", 0.1667, 0.5, 0.1146], ["Si", 0.3333, 0.8333, 0.1146], ["Si", 0.1667, 1.0, 0.1146], ["Si", 0.3333, 0.3333, 0.1146], ["Si", 0.5, 0.6667, 0.1146], ["Si", 0.5, 0.1667, 0.1146], ["Si", 0.6667, 0.5, 0.1146], ["Si", 0.8333, 0.8333, 0.1146], ["Si", 0.6667, 1.0, 0.1146], ["Si", 0.8333, 0.3333, 0.1146], ["Si", 0.0, 0.6667, 0.1146], ["Si", 0.0, 0.1667, 0.1146], ["C", 0.1667, 0.6667, 0.129], ["C", 0.3333, 0.0, 0.129], ["C", 0.1667, 0.1667, 0.129], ["C", 0.3333, 0.5, 0.129], ["C", 0.5, 0.8333, 0.129], ["C", 0.5, 0.3333, 0.129], ["C", 0.6667, 0.6667, 0.129], ["C", 0.8333, 0.0, 0.129], ["C", 0.6667, 0.1667, 0.129], ["C", 0.8333, 0.5, 0.129], ["C", 0.0, 0.8333, 0.129], ["C", 0.0, 0.3333, 0.129], ["Si", 0.1667, 0.6667, 0.172], ["Si", 0.3333, 0.0, 0.172], ["Si", 0.1667, 0.1667, 0.172], ["Si", 0.3333, 0.5, 0.172], ["Si", 0.5, 0.8333, 0.172], ["Si", 0.5, 0.3333, 0.172], ["Si", 0.6667, 0.6667, 0.172], ["Si", 0.8333, 0.0, 0.172], ["Si", 0.6667, 0.1667, 0.172], ["Si", 0.8333, 0.5, 0.172], ["Si", 0.0, 0.8333, 0.172], ["Si", 0.0, 0.3333, 0.172], ["C", 1.0, 0.5, 0.1862], ["C", 0.1667, 0.8333, 0.1862], ["C", 0.0, 0.0, 0.1862], ["C", 0.1667, 0.3333, 0.1862], ["C", 0.3333, 0.6667, 0.1862], ["C", 0.3333, 0.1667, 0.1862], ["C", 0.5, 0.5, 0.1862], ["C", 0.6667, 0.8333, 0.1862], ["C", 0.5, 1.0, 0.1862], ["C", 0.6667, 0.3333, 0.1862], ["C", 0.8333, 0.6667, 0.1862], ["C", 0.8333, 0.1667, 0.1862], ["Si", 1.0, 0.5, 0.2293], ["Si", 0.1667, 0.8333, 0.2293], ["Si", 0.0, 0.0, 0.2293], ["Si", 0.1667, 0.3333, 0.2293], ["Si", 0.3333, 0.6667, 0.2293], ["Si", 0.3333, 0.1667, 0.2293], ["Si", 0.5, 0.5, 0.2293], ["Si", 0.6667, 0.8333, 0.2293], ["Si", 0.5, 1.0, 0.2293], ["Si", 0.6667, 0.3333, 0.2293], ["Si", 0.8333, 0.6667, 0.2293], ["Si", 0.8333, 0.1667, 0.2293], ["C", 0.1667, 0.6667, 0.2436], ["C", 0.3333, 0.0, 0.2436], ["C", 0.1667, 0.1667, 0.2436], ["C", 0.3333, 0.5, 0.2436], ["C", 0.5, 0.8333, 0.2436], ["C", 0.5, 0.3333, 0.2436], ["C", 0.6667, 0.6667, 0.2436], ["C", 0.8333, 0.0, 0.2436], ["C", 0.6667, 0.1667, 0.2436], ["C", 0.8333, 0.5, 0.2436], ["C", 0.0, 0.8333, 0.2436], ["C", 0.0, 0.3333, 0.2436], ["H", 0.1667, 0.6667, 0.268], ["H", 0.3333, 0.0, 0.268], ["H", 0.1667, 0.1667, 0.268], ["H", 0.3333, 0.5, 0.268], ["H", 0.5, 0.8333, 0.268], ["H", 0.5, 0.3333, 0.268], ["H", 0.6667, 0.6667, 0.268], ["H", 0.8333, 0.0, 0.268], ["H", 0.6667, 0.1667, 0.268], ["H", 0.8333, 0.5, 0.268], ["H", 0.0, 0.8333, 0.268], ["H", 0.0, 0.3333, 0.268], ["O", 0.3363, 0.6629, 0.9609], ["O", 0.4916, 0.2867, 0.899], ["Zr", 0.4728, 0.1539, 0.933], ["Sc", 0.8394, 0.5704, 0.7467], ["O", 0.9955, 0.6755, 0.715], ["O", 0.5181, 0.0918, 0.8475], ["Zr", 0.9851, 0.173, 0.6923], ["Zr", 0.3812, 0.8396, 0.7563], ["Sc", 0.482, 0.9267, 0.8732], ["Sc", 0.5243, 0.8599, 0.6903], ["Sc", 0.8531, 0.8067, 0.9349], ["O", 0.5018, 0.0187, 0.7846], ["Zr", 0.0748, 0.6799, 0.8017], ["O", 0.495, 0.5083, 0.6606], ["O", 0.9008, 0.697, 0.7843], ["O", 0.6692, 0.8259, 0.9616], ["O", 0.6605, 0.3083, 0.9603], ["O", 0.3645, 0.4848, 0.8974], ["O", 0.1692, 0.828, 0.9625], ["O", 0.4826, 0.8163, 0.9127], ["O", 0.7849, 0.1541, 0.7877], ["Sc", 0.9724, 0.6291, 0.875], ["O", 0.0329, 0.2503, 0.8376], ["O", 0.2692, 0.1442, 0.8414], ["Sc", 0.65, 0.4891, 0.688], ["Sc", 0.9106, 0.0889, 0.7626], ["Sc", 0.9152, 0.8627, 0.8112], ["O", 0.1633, 0.321, 0.9627], ["O", 0.4197, 0.7958, 0.8364], ["O", 0.626, 0.3082, 0.7855], ["O", 0.6931, 0.3817, 0.7278], ["O", 0.3352, 0.1673, 0.6611], ["O", 0.4961, 0.5029, 0.9628], ["Sc", 0.4993, 0.3412, 0.7521], ["Zr", 0.0507, 0.1758, 0.9313], ["Sc", 0.3424, 0.0369, 0.6914], ["O", 0.8882, 0.2394, 0.7304], ["O", 0.3362, 0.6696, 0.6622], ["O", 0.769, 0.8937, 0.7824], ["Zr", 0.9459, 0.8426, 0.6965], ["O", 0.483, 0.6857, 0.7189], ["Sc", 0.6126, 0.9413, 0.8112], ["O", 0.1461, 0.6682, 0.8976], ["O", 0.6611, 0.8456, 0.6619], ["O", 0.0785, 0.3057, 0.7813], ["O", 0.9943, 0.4897, 0.9617], ["O", 0.8746, 0.5141, 0.8305], ["O", 0.8302, 0.677, 0.6622], ["Zr", 0.2705, 0.7807, 0.9305], ["O", 0.4934, 0.7556, 0.7821], ["O", 0.4862, 0.9974, 0.6624], ["O", 0.9547, 0.8001, 0.894], ["Sc", 0.8887, 0.1377, 0.8701], ["O", 0.5996, 0.9757, 0.7328], ["O", 0.8458, 0.9908, 0.91], ["O", 0.8343, 0.1603, 0.9612], ["O", 0.1667, 0.3342, 0.6616], ["O", 0.1935, 0.5463, 0.7121], ["Zr", 0.6326, 0.7282, 0.7523], ["O", 0.2139, 0.866, 0.7747], ["Sc", 0.7657, 0.8176, 0.8723], ["O", 0.1228, 0.5459, 0.8266], ["O", 0.9404, 0.4732, 0.7719], ["O", 0.1596, 0.3025, 0.7199], ["Zr", 0.1444, 0.673, 0.6872], ["Zr", 0.3653, 0.3342, 0.8715], ["Sc", 0.6602, 0.2897, 0.8724], ["O", 0.01, 0.5143, 0.6598], ["O", 0.7382, 0.7028, 0.8344], ["O", 0.8232, 0.4536, 0.8965], ["Zr", 0.6642, 0.1795, 0.7522], ["Zr", 0.4798, 0.6206, 0.9298], ["O", 0.8512, 0.1773, 0.6615], ["O", 0.498, 0.9936, 0.9615], ["O", 0.971, 0.2778, 0.9072], ["O", 0.1739, 0.1648, 0.8965], ["Sc", 0.6986, 0.5178, 0.814], ["O", 0.8342, 0.663, 0.9632], ["O", 0.3274, 0.8417, 0.711], ["O", 0.6478, 0.14, 0.9083], ["O", 0.954, 0.9798, 0.8505], ["O", 0.3349, 0.4294, 0.8305], ["O", 0.7623, 0.6886, 0.721], ["O", 0.2246, 0.6297, 0.7729], ["O", 0.4623, 0.4191, 0.7143], ["Sc", 0.1822, 0.2328, 0.8112], ["O", 0.336, 0.1596, 0.9626], ["O", 0.6634, 0.3545, 0.6609], ["O", 0.3398, 0.9701, 0.9049], ["O", 0.1644, 0.8461, 0.6611], ["Sc", 0.456, 0.1714, 0.8149], ["O", 0.5535, 0.3639, 0.8423], ["Zr", 0.3328, 0.4777, 0.6939], ["Sc", 0.1238, 0.9779, 0.8707], ["Sc", 0.6716, 0.9899, 0.9347], ["O", 0.9951, 0.9959, 0.9615], ["O", 0.8003, 0.2457, 0.8505], ["Sc", 0.2143, 0.0371, 0.7568], ["O", 0.8978, 0.989, 0.7195], ["O", 0.6684, 0.6911, 0.9083], ["O", 0.6867, 0.9501, 0.8561], ["O", 0.9927, 0.0061, 0.6625], ["O", 0.0758, 0.8095, 0.8364], ["O", 0.434, 0.1271, 0.7344], ["O", 0.3353, 0.2233, 0.7813], ["Sc", 0.33, 0.6069, 0.8159], ["Sc", 0.8546, 0.3529, 0.9325], ["O", 0.054, 0.0387, 0.7831], ["Zr", 0.08, 0.4277, 0.7477], ["Zr", 0.9318, 0.3451, 0.8168], ["O", 0.6101, 0.55, 0.7718], ["O", 0.1471, 0.9779, 0.7139]]}, "structure_after_r2scan": {"lattice_angstrom": [[9.228, 5.328, 0.0], [-9.228, 5.328, 0.0], [0.0, 0.0, 43.928]], "sites_fractional": [["Si", 0.9994, 0.5024, 0.6233], ["Si", 0.1669, 0.84, 0.6232], ["Si", 0.9988, 0.004, 0.6241], ["Si", 0.1662, 0.3357, 0.6237], ["Si", 0.3353, 0.6701, 0.624], ["Si", 0.3342, 0.171, 0.6245], ["Si", 0.4994, 0.5031, 0.6231], ["Si", 0.6667, 0.8373, 0.625], ["Si", 0.4987, 0.0032, 0.6247], ["Si", 0.6658, 0.3381, 0.6246], ["Si", 0.8326, 0.6696, 0.6244], ["Si", 0.8345, 0.1705, 0.6246], ["C", 0.1682, 0.6715, 0.61], ["C", 0.3338, 0.0039, 0.6096], ["C", 0.1661, 0.169, 0.6101], ["C", 0.3324, 0.5026, 0.6098], ["C", 0.5002, 0.8368, 0.6101], ["C", 0.4994, 0.3366, 0.6094], ["C", 0.6669, 0.6702, 0.6101], ["C", 0.8329, 0.003, 0.61], ["C", 0.6667, 0.1699, 0.6111], ["C", 0.8334, 0.5035, 0.6098], ["C", 0.9988, 0.8369, 0.6102], ["C", 0.0002, 0.3361, 0.6096], ["Si", 0.1674, 0.6677, 0.5667], ["Si", 0.3336, 0.0006, 0.5667], ["Si", 0.1664, 0.1669, 0.5668], ["Si", 0.333, 0.5003, 0.5665], ["Si", 0.5, 0.8339, 0.5669], ["Si", 0.4998, 0.3337, 0.5667], ["Si", 0.6668, 0.6673, 0.5668], ["Si", 0.8331, 0.0004, 0.5669], ["Si", 0.6666, 0.1671, 0.5672], ["Si", 0.833, 0.5005, 0.5668], ["Si", 0.9995, 0.8338, 0.5667], ["Si", 0.9999, 0.3334, 0.5666], ["C", 0.1667, 0.5, 0.5523], ["C", 0.3333, 0.8333, 0.5523], ["C", 0.1667, 1.0, 0.5523], ["C", 0.3333, 0.3333, 0.5523], ["C", 0.5, 0.6667, 0.5523], ["C", 0.5, 0.1667, 0.5523], ["C", 0.6667, 0.5, 0.5523], ["C", 0.8333, 0.8333, 0.5523], ["C", 0.6667, 1.0, 0.5523], ["C", 0.8333, 0.3333, 0.5523], ["C", 0.0, 0.6667, 0.5523], ["C", 0.0, 0.1667, 0.5523], ["Si", 0.1667, 0.5, 0.5092], ["Si", 0.3333, 0.8333, 0.5092], ["Si", 0.1667, 1.0, 0.5092], ["Si", 0.3333, 0.3333, 0.5092], ["Si", 0.5, 0.6667, 0.5092], ["Si", 0.5, 0.1667, 0.5092], ["Si", 0.6667, 0.5, 0.5092], ["Si", 0.8333, 0.8333, 0.5092], ["Si", 0.6667, 1.0, 0.5092], ["Si", 0.8333, 0.3333, 0.5092], ["Si", 0.0, 0.6667, 0.5092], ["Si", 0.0, 0.1667, 0.5092], ["C", 0.1667, 0.6667, 0.4948], ["C", 0.3333, 0.0, 0.4948], ["C", 0.1667, 0.1667, 0.4948], ["C", 0.3333, 0.5, 0.4948], ["C", 0.5, 0.8333, 0.4948], ["C", 0.5, 0.3333, 0.4948], ["C", 0.6667, 0.6667, 0.4948], ["C", 0.8333, 0.0, 0.4948], ["C", 0.6667, 0.1667, 0.4948], ["C", 0.8333, 0.5, 0.4948], ["C", 0.0, 0.8333, 0.4948], ["C", 0.0, 0.3333, 0.4948], ["Si", 0.1667, 0.6667, 0.4519], ["Si", 0.3333, 0.0, 0.4519], ["Si", 0.1667, 0.1667, 0.4519], ["Si", 0.3333, 0.5, 0.4519], ["Si", 0.5, 0.8333, 0.4519], ["Si", 0.5, 0.3333, 0.4519], ["Si", 0.6667, 0.6667, 0.4519], ["Si", 0.8333, 0.0, 0.4519], ["Si", 0.6667, 0.1667, 0.4519], ["Si", 0.8333, 0.5, 0.4519], ["Si", 0.0, 0.8333, 0.4519], ["Si", 0.0, 0.3333, 0.4519], ["C", 1.0, 0.5, 0.4377], ["C", 0.1667, 0.8333, 0.4377], ["C", 0.0, 0.0, 0.4377], ["C", 0.1667, 0.3333, 0.4377], ["C", 0.3333, 0.6667, 0.4377], ["C", 0.3333, 0.1667, 0.4377], ["C", 0.5, 0.5, 0.4377], ["C", 0.6667, 0.8333, 0.4377], ["C", 0.5, 1.0, 0.4377], ["C", 0.6667, 0.3333, 0.4377], ["C", 0.8333, 0.6667, 0.4377], ["C", 0.8333, 0.1667, 0.4377], ["Si", 1.0, 0.5, 0.3946], ["Si", 0.1667, 0.8333, 0.3946], ["Si", 0.0, 0.0, 0.3946], ["Si", 0.1667, 0.3333, 0.3946], ["Si", 0.3333, 0.6667, 0.3946], ["Si", 0.3333, 0.1667, 0.3946], ["Si", 0.5, 0.5, 0.3946], ["Si", 0.6667, 0.8333, 0.3946], ["Si", 0.5, 1.0, 0.3946], ["Si", 0.6667, 0.3333, 0.3946], ["Si", 0.8333, 0.6667, 0.3946], ["Si", 0.8333, 0.1667, 0.3946], ["C", 0.1667, 0.6667, 0.3802], ["C", 0.3333, 0.0, 0.3802], ["C", 0.1667, 0.1667, 0.3802], ["C", 0.3333, 0.5, 0.3802], ["C", 0.5, 0.8333, 0.3802], ["C", 0.5, 0.3333, 0.3802], ["C", 0.6667, 0.6667, 0.3802], ["C", 0.8333, 0.0, 0.3802], ["C", 0.6667, 0.1667, 0.3802], ["C", 0.8333, 0.5, 0.3802], ["C", 0.0, 0.8333, 0.3802], ["C", 0.0, 0.3333, 0.3802], ["H", 0.1667, 0.6667, 0.3559], ["H", 0.3333, 0.0, 0.3559], ["H", 0.1667, 0.1667, 0.3559], ["H", 0.3333, 0.5, 0.3559], ["H", 0.5, 0.8333, 0.3559], ["H", 0.5, 0.3333, 0.3559], ["H", 0.6667, 0.6667, 0.3559], ["H", 0.8333, 0.0, 0.3559], ["H", 0.6667, 0.1667, 0.3559], ["H", 0.8333, 0.5, 0.3559], ["H", 0.0, 0.8333, 0.3559], ["H", 0.0, 0.3333, 0.3559], ["Si", 0.9989, 0.4959, 0.9989], ["Si", 0.1659, 0.8297, 0.9999], ["Si", 0.0003, 0.9962, 0.9999], ["Si", 0.1665, 0.3298, 0.0002], ["Si", 0.332, 0.6615, 0.9993], ["Si", 0.3328, 0.1632, 0.0001], ["Si", 0.4999, 0.497, 0.0001], ["Si", 0.667, 0.8278, 0.0], ["Si", 0.4988, 0.9955, 0.9999], ["Si", 0.6659, 0.328, 0.9986], ["Si", 0.8328, 0.6614, 0.0002], ["Si", 0.8341, 0.1634, 0.9998], ["C", 0.1663, 0.6629, 0.0136], ["C", 0.3333, 0.9968, 0.0141], ["C", 0.1664, 0.163, 0.0141], ["C", 0.3326, 0.4968, 0.014], ["C", 0.4996, 0.8292, 0.0135], ["C", 0.5006, 0.3303, 0.0135], ["C", 0.6666, 0.6632, 0.0145], ["C", 0.8333, 0.9966, 0.0138], ["C", 0.6664, 0.1625, 0.0137], ["C", 0.8318, 0.4945, 0.0137], ["C", 0.0002, 0.8305, 0.0141], ["C", 0.9997, 0.3301, 0.014], ["Si", 0.1665, 0.6657, 0.0569], ["Si", 0.3333, 0.9994, 0.0571], ["Si", 0.1665, 0.1658, 0.0572], ["Si", 0.3329, 0.4996, 0.0571], ["Si", 0.4998, 0.8325, 0.057], ["Si", 0.5005, 0.333, 0.0569], ["Si", 0.6666, 0.6661, 0.0573], ["Si", 0.8333, 0.9994, 0.0571], ["Si", 0.6667, 0.1661, 0.057], ["Si", 0.8327, 0.4986, 0.0568], ["Si", 0.0002, 0.833, 0.0571], ["Si", 0.9997, 0.3328, 0.057], ["C", 0.1667, 0.5, 0.0715], ["C", 0.3333, 0.8333, 0.0715], ["C", 0.1667, 1.0, 0.0715], ["C", 0.3333, 0.3333, 0.0715], ["C", 0.5, 0.6667, 0.0715], ["C", 0.5, 0.1667, 0.0715], ["C", 0.6667, 0.5, 0.0715], ["C", 0.8333, 0.8333, 0.0715], ["C", 0.6667, 1.0, 0.0715], ["C", 0.8333, 0.3333, 0.0715], ["C", 0.0, 0.6667, 0.0715], ["C", 0.0, 0.1667, 0.0715], ["Si", 0.1667, 0.5, 0.1146], ["Si", 0.3333, 0.8333, 0.1146], ["Si", 0.1667, 1.0, 0.1146], ["Si", 0.3333, 0.3333, 0.1146], ["Si", 0.5, 0.6667, 0.1146], ["Si", 0.5, 0.1667, 0.1146], ["Si", 0.6667, 0.5, 0.1146], ["Si", 0.8333, 0.8333, 0.1146], ["Si", 0.6667, 1.0, 0.1146], ["Si", 0.8333, 0.3333, 0.1146], ["Si", 0.0, 0.6667, 0.1146], ["Si", 0.0, 0.1667, 0.1146], ["C", 0.1667, 0.6667, 0.129], ["C", 0.3333, 0.0, 0.129], ["C", 0.1667, 0.1667, 0.129], ["C", 0.3333, 0.5, 0.129], ["C", 0.5, 0.8333, 0.129], ["C", 0.5, 0.3333, 0.129], ["C", 0.6667, 0.6667, 0.129], ["C", 0.8333, 0.0, 0.129], ["C", 0.6667, 0.1667, 0.129], ["C", 0.8333, 0.5, 0.129], ["C", 0.0, 0.8333, 0.129], ["C", 0.0, 0.3333, 0.129], ["Si", 0.1667, 0.6667, 0.172], ["Si", 0.3333, 0.0, 0.172], ["Si", 0.1667, 0.1667, 0.172], ["Si", 0.3333, 0.5, 0.172], ["Si", 0.5, 0.8333, 0.172], ["Si", 0.5, 0.3333, 0.172], ["Si", 0.6667, 0.6667, 0.172], ["Si", 0.8333, 0.0, 0.172], ["Si", 0.6667, 0.1667, 0.172], ["Si", 0.8333, 0.5, 0.172], ["Si", 0.0, 0.8333, 0.172], ["Si", 0.0, 0.3333, 0.172], ["C", 1.0, 0.5, 0.1862], ["C", 0.1667, 0.8333, 0.1862], ["C", 0.0, 0.0, 0.1862], ["C", 0.1667, 0.3333, 0.1862], ["C", 0.3333, 0.6667, 0.1862], ["C", 0.3333, 0.1667, 0.1862], ["C", 0.5, 0.5, 0.1862], ["C", 0.6667, 0.8333, 0.1862], ["C", 0.5, 1.0, 0.1862], ["C", 0.6667, 0.3333, 0.1862], ["C", 0.8333, 0.6667, 0.1862], ["C", 0.8333, 0.1667, 0.1862], ["Si", 1.0, 0.5, 0.2293], ["Si", 0.1667, 0.8333, 0.2293], ["Si", 0.0, 0.0, 0.2293], ["Si", 0.1667, 0.3333, 0.2293], ["Si", 0.3333, 0.6667, 0.2293], ["Si", 0.3333, 0.1667, 0.2293], ["Si", 0.5, 0.5, 0.2293], ["Si", 0.6667, 0.8333, 0.2293], ["Si", 0.5, 1.0, 0.2293], ["Si", 0.6667, 0.3333, 0.2293], ["Si", 0.8333, 0.6667, 0.2293], ["Si", 0.8333, 0.1667, 0.2293], ["C", 0.1667, 0.6667, 0.2436], ["C", 0.3333, 0.0, 0.2436], ["C", 0.1667, 0.1667, 0.2436], ["C", 0.3333, 0.5, 0.2436], ["C", 0.5, 0.8333, 0.2436], ["C", 0.5, 0.3333, 0.2436], ["C", 0.6667, 0.6667, 0.2436], ["C", 0.8333, 0.0, 0.2436], ["C", 0.6667, 0.1667, 0.2436], ["C", 0.8333, 0.5, 0.2436], ["C", 0.0, 0.8333, 0.2436], ["C", 0.0, 0.3333, 0.2436], ["H", 0.1667, 0.6667, 0.268], ["H", 0.3333, 0.0, 0.268], ["H", 0.1667, 0.1667, 0.268], ["H", 0.3333, 0.5, 0.268], ["H", 0.5, 0.8333, 0.268], ["H", 0.5, 0.3333, 0.268], ["H", 0.6667, 0.6667, 0.268], ["H", 0.8333, 0.0, 0.268], ["H", 0.6667, 0.1667, 0.268], ["H", 0.8333, 0.5, 0.268], ["H", 0.0, 0.8333, 0.268], ["H", 0.0, 0.3333, 0.268], ["O", 0.337, 0.6624, 0.9612], ["O", 0.4943, 0.2841, 0.8988], ["Zr", 0.4757, 0.1546, 0.9334], ["Sc", 0.8477, 0.5708, 0.7461], ["O", 0.0012, 0.6779, 0.7147], ["O", 0.526, 0.0876, 0.8466], ["Zr", 0.9886, 0.1737, 0.6916], ["Zr", 0.3851, 0.8363, 0.7558], ["Sc", 0.483, 0.9221, 0.8733], ["Sc", 0.5272, 0.8609, 0.69], ["Sc", 0.8561, 0.8064, 0.935], ["O", 0.5023, 0.0173, 0.7843], ["Zr", 0.0791, 0.6768, 0.8016], ["O", 0.4958, 0.507, 0.6608], ["O", 0.9017, 0.6909, 0.7848], ["O", 0.6697, 0.8256, 0.9619], ["O", 0.6612, 0.3081, 0.9607], ["O", 0.3671, 0.4793, 0.8984], ["O", 0.1705, 0.8276, 0.9626], ["O", 0.485, 0.8152, 0.913], ["O", 0.7867, 0.1512, 0.7878], ["Sc", 0.9747, 0.6264, 0.8748], ["O", 0.0367, 0.2467, 0.8375], ["O", 0.273, 0.1404, 0.8415], ["Sc", 0.6524, 0.4904, 0.6877], ["Sc", 0.9136, 0.0855, 0.7625], ["Sc", 0.9181, 0.8587, 0.8111], ["O", 0.1634, 0.3201, 0.9629], ["O", 0.4206, 0.7929, 0.8366], ["O", 0.6294, 0.3066, 0.7854], ["O", 0.6966, 0.3825, 0.728], ["O", 0.3358, 0.1683, 0.6613], ["O", 0.4974, 0.5029, 0.9631], ["Sc", 0.5023, 0.3407, 0.7521], ["Zr", 0.0544, 0.1753, 0.9316], ["Sc", 0.3441, 0.0371, 0.691], ["O", 0.8923, 0.2385, 0.7307], ["O", 0.3373, 0.6685, 0.6624], ["O", 0.7732, 0.8905, 0.7824], ["Zr", 0.9495, 0.8428, 0.696], ["O", 0.4827, 0.689, 0.72], ["Sc", 0.6132, 0.9436, 0.8117], ["O", 0.1485, 0.6688, 0.8979], ["O", 0.6621, 0.843, 0.6621], ["O", 0.0825, 0.302, 0.7813], ["O", 0.9937, 0.4881, 0.962], ["O", 0.8789, 0.5101, 0.8306], ["O", 0.8304, 0.6754, 0.6623], ["Zr", 0.2727, 0.7809, 0.931], ["O", 0.4991, 0.7578, 0.7827], ["O", 0.4868, 0.9963, 0.6624], ["O", 0.9565, 0.7977, 0.894], ["Sc", 0.8929, 0.1353, 0.8702], ["O", 0.6024, 0.978, 0.7324], ["O", 0.8479, 0.9895, 0.9103], ["O", 0.8341, 0.159, 0.9616], ["O", 0.1677, 0.3346, 0.6617], ["O", 0.195, 0.5464, 0.7123], ["Zr", 0.6339, 0.724, 0.7527], ["O", 0.2159, 0.8611, 0.7741], ["Sc", 0.7676, 0.8139, 0.8723], ["O", 0.1272, 0.543, 0.8264], ["O", 0.9455, 0.4724, 0.7718], ["O", 0.1644, 0.3033, 0.7201], ["Zr", 0.1473, 0.6717, 0.6865], ["Zr", 0.3679, 0.3313, 0.8716], ["Sc", 0.664, 0.2872, 0.8725], ["O", 0.0093, 0.5121, 0.6602], ["O", 0.7427, 0.6978, 0.8349], ["O", 0.8255, 0.4515, 0.8965], ["Zr", 0.6676, 0.1791, 0.7517], ["Zr", 0.4817, 0.6196, 0.9304], ["O", 0.8509, 0.1751, 0.6618], ["O", 0.4985, 0.993, 0.9616], ["O", 0.9724, 0.2753, 0.9076], ["O", 0.1749, 0.1611, 0.8965], ["Sc", 0.7026, 0.5143, 0.8138], ["O", 0.8342, 0.6635, 0.9636], ["O", 0.3296, 0.8418, 0.7108], ["O", 0.6524, 0.1418, 0.909], ["O", 0.9561, 0.976, 0.8505], ["O", 0.3387, 0.427, 0.8306], ["O", 0.7672, 0.6894, 0.7216], ["O", 0.231, 0.626, 0.7729], ["O", 0.468, 0.4279, 0.7154], ["Sc", 0.1866, 0.2303, 0.8112], ["O", 0.3379, 0.1597, 0.9627], ["O", 0.663, 0.3529, 0.6612], ["O", 0.3446, 0.9698, 0.9052], ["O", 0.1638, 0.846, 0.6614], ["Sc", 0.4601, 0.1692, 0.8148], ["O", 0.5578, 0.3601, 0.8423], ["Zr", 0.3343, 0.4779, 0.6937], ["Sc", 0.1255, 0.9743, 0.8706], ["Sc", 0.674, 0.9892, 0.935], ["O", 0.996, 0.9957, 0.9618], ["O", 0.8064, 0.2447, 0.8509], ["Sc", 0.2184, 0.0344, 0.7566], ["O", 0.9034, 0.9905, 0.7194], ["O", 0.6705, 0.6909, 0.9087], ["O", 0.6884, 0.9468, 0.8566], ["O", 0.9945, 0.006, 0.6625], ["O", 0.0794, 0.8064, 0.8364], ["O", 0.436, 0.1283, 0.734], ["O", 0.3395, 0.2202, 0.7815], ["Sc", 0.335, 0.6052, 0.8155], ["Sc", 0.8557, 0.3506, 0.9328], ["O", 0.0579, 0.0356, 0.7833], ["Zr", 0.0845, 0.4255, 0.7478], ["Zr", 0.9361, 0.3424, 0.8167], ["O", 0.608, 0.5471, 0.773], ["O", 0.1495, 0.9781, 0.7139]]}, "definitions": "The barrier for holes is the channel's valence edge less the insulator's, and that for electrons is the insulator's conduction edge less the channel's. By our own rule, the glass's valence edge passes over one filled level for every 20 anions, which in oxides usually puts it 0.2 to 0.7 eV under the highest, and with nitrogen can put it further. Its conduction edge passes over up to as many empty levels that are spread over fewer than ten atoms.", "run_times": ["r²SCAN and HSE06 on the channel's crystal (8 atoms): 8 s on 16 vCPUs (Intel Xeon).", "melt, quench and vibrations of the glass with PET-MAD, 6 runs (108 atoms): 1,836 to 2,384 s each on 4 vCPUs (AMD EPYC).", "r²SCAN relaxation of the glass in the DFT code, 6 runs (108 atoms): 117 to 609 s each on 16 vCPUs (AMD EPYC, Intel Xeon).", "levels of the glass in the DFT code, once with HSE06 and twice with dielectric-dependent PBE0, 6 runs (108 atoms): 247 to 283 s each on 16 vCPUs (AMD EPYC).", "melt and quench of the insulator on the channel with PET-MAD, 10 runs (280 atoms): 888 to 2,321 s each on 16 vCPUs (AMD EPYC, Intel Xeon).", "r²SCAN relaxation of the stack in the DFT code, 10 runs (376 atoms): 186 to 505 s each on 16 vCPUs (AMD EPYC, Intel Xeon)."]}